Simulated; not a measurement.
{"formula": "SrPd2Bi2", "space_group": "P4/nmm", "property": "surface energy and work function", "of": {"face": "(1 0 1)", "termination": "PdBi, with PdBi at 0.56 Å and Sr at 1.60 Å beneath it as cut"}, "method": {"name": "r²SCAN+rVV10 on a slab", "program": "dft", "known_error": "In our r²SCAN tests, work functions were 0.2 eV too low on average and up to 0.7 (37 faces of 16 crystals), and five elements' mean surface energies within 21% of measurement; compounds' are untested."}, "notes": ["The surface stress is rough: in our test on one face of a metal, it went from 0.8 to 1.9 N/m with the mesh and the thickness.", "The cut breaks 10.5 Pd–Bi (2.68 to 2.78 Å), 10.5 Sr–Bi (3.62 to 3.73 Å), 10.5 Sr–Pd (3.52 to 3.70 Å) and 3.5 Bi–Bi (3.41 Å) bonds per nm², for the two new faces together.", "The slab is bare and stoichiometric. A learned potential (PET-OMat) chose its cut and starting positions, from which r²SCAN+rVV10 relaxed it, with its middle held. A reconstruction may have been missed, and no other thickness was tried.", "The values leave out spin–orbit coupling.", "The remaining notes are on the crystal's structure and ground state.", "A real form can lie above another if it is made at high pressure or temperature. DFT can also misrank two forms, as r²SCAN puts rutile above anatase, and hcp Co above bcc."], "caution": "The crystal's structure or ground state is in some doubt; see the notes after the results.", "values": {"surface_energy_J_per_m2": 0.94, "work_function_eV": 4.36, "tensile_surface_stress_averaged_over_directions_N_per_m": 1.4, "outer_atoms_move_out_from_slab_middle_A": {"Bi": 0.13, "Pd": -0.17}}, "structure": {"origin_choice": 2, "cell": {"a": 4.817, "c": 10.844}, "sites": [["Sr", "2c", 0.25, 0.25, 0.2371], ["Pd", "2a", 0.75, 0.25, 0], ["Pd", "2c", 0.25, 0.25, 0.6288], ["Bi", "2b", 0.75, 0.25, 0.5], ["Bi", "2c", 0.25, 0.25, 0.8762]], "relaxed_in": "r²SCAN+rVV10", "starting_structure": "a calculated one from the Materials Project", "slab": {"atoms": 30, "thickness_A": 13.2, "surface_cell": {"a": 4.82, "b": 11.87, "gamma": 90.0}}}, "ground_state": {"method": "r²SCAN+rVV10", "program": "dft", "energy_above_hull_meV_per_atom": 6, "magnetic_order": "none"}, "notes_on_the_results": {"notes": ["Another cut of this face gives 0.9 J/m².", "The remaining notes are on the crystal's structure and ground state.", "The crystal lies 6 meV per atom above another structure of this formula, one from the Materials Project in space group P2_1/m."]}, "run_times": {"this_property": ["The learned potential PET-OMat, first guess at the structure, which DFT may not use (10 atoms): 9 s on 4 vCPUs (AMD EPYC).", "The learned potential PET-OMat, screening and relaxations of candidate slabs, 4 runs (at most 112 atoms): from 34 s (1 face) to 5.2 min (13 faces) on 16 vCPUs (AMD EPYC), summing to 8.0 min.", "r²SCAN+rVV10 relaxation in a fixed cell, 5 runs (cell with vacuum): from 14 s (10 atoms, 64 k-points, 4 steps) to 79 s (30 atoms, 32 k-points, 6 steps) on 16 vCPUs (AMD EPYC), summing to 4.5 min.", "r²SCAN+rVV10 single point, 8 runs: from 15 s (10 atoms, 864 k-points) to 93 s (30 atoms, 60 k-points, cell with vacuum) on 16 vCPUs (AMD EPYC), summing to 6.2 min.", "r²SCAN+rVV10 single point (10 atoms, 144 k-points, cell with vacuum): 36 s on 4 vCPUs (AMD EPYC).", "Together these used 5.0 vCPU-hours.", "These runs were for 5 cuts of its faces together."]}}